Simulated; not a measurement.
{"formula": "KCrVBr6", "space_group": "P-31c", "property": "electric field gradients and quadrupole couplings", "method": {"name": "r²SCAN+U+rVV10 (U = 1 eV on Cr and 1 eV on V)", "program": "dft", "known_error": "In our tests on 74 crystals, none a known magnet or with a U, 83 quadrupole couplings lay typically 10% from the measured ones, but small ones can be far off, and in four salts with nearly degenerate d orbitals Fe's Mössbauer splittings were mostly 1.6 to 3 times too large."}, "notes": ["The gradients are for atoms at rest. Vzz is the tensor's principal value of largest size. A coupling is the size of eQVzz/h, for the isotope's tabulated quadrupole moment Q (Stone, IAEA, INDC(NDS)-0833, 2021).", "The gradients are those of the magnetic state, whose order, uneven filling of the orbitals or slight distortion can give a site a gradient or an asymmetry that the structure's symmetry forbids. Where it makes a site's atoms differ, the largest is given. An NQR line leaves out the hyperfine field of that order, which would split it.", "The remaining notes are on the crystal's structure and ground state.", "In our tests on five chlorides and bromides, the gap in r²SCAN with a U was up to 1.5 eV too narrow.", "r²SCAN+U+rVV10 can choose the wrong magnetic order, or give one to a crystal that really has none."], "caution": "Some of these results are doubtful; see the notes after them.", "structure": {"cell": {"a": 6.652, "c": 14.245}, "sites": [["K", "2b", 0, 0, 0], ["Cr", "2c", "1/3", "2/3", 0.25], ["V", "2d", "2/3", "1/3", 0.25], ["Br", "12i", 0.0115, 0.3696, 0.1474]], "relaxed_in": "r²SCAN+U+rVV10 (U = 1 eV on Cr and 1 eV on V)", "starting_structure": "a calculated one from the Alexandria database"}, "values": {"sites": {"K": {"Vzz_1e21_V_per_m2": -1.2, "asymmetry": 0.0, "isotope": "39K", "quadrupole_coupling_size_MHz": 1.75, "highest_NQR_line_MHz": 0.873}, "Cr": {"Vzz_1e21_V_per_m2": 0.23, "asymmetry": 0.0, "isotope": "53Cr", "quadrupole_coupling_size_MHz": 0.843, "highest_NQR_line_MHz": 0.422}, "V": {"Vzz_1e21_V_per_m2": 0.4, "asymmetry": 0.0, "isotope": "51V", "quadrupole_coupling_size_MHz": 0.507, "highest_NQR_line_MHz": 0.109}, "Br": {"Vzz_1e21_V_per_m2": -21.6, "asymmetry": 0.95, "Vzz_axis": "at 89° to its shortest bond (to Cr)", "isotope": "79Br", "quadrupole_coupling_size_MHz": 161, "highest_NQR_line_MHz": 91.8}}}, "ground_state": {"method": "r²SCAN+U+rVV10", "program": "dft", "energy_above_hull_meV_per_atom": 28, "magnetic_order": "ferromagnetic", "kind_of_order_is_decided_in_this_method": false}, "notes_on_the_results": {"notes": ["By Löwdin's projections, Br's p orbital along the axis of Vzz holds 1.95 electrons, and the two across it 1.77 each on average. These counts move charge from anions to cations, so they compare only between sites with like neighbours, and to about 0.03 electron. In our tests an imbalance of under 0.2 electron followed the gradient poorly.", "Where the asymmetry is near 1, Vzz's sign and axis say little.", "The remaining notes are on the crystal's structure and ground state.", "The magnetic order is undecided, since the lowest states are too close to rank with confidence."]}, "run_times": {"this_property": ["r²SCAN+U+rVV10 single point with electric field gradients (18 atoms, 75 k-points, spin-polarised): 38 s on 16 vCPUs (Intel Xeon).", "r²SCAN+U+rVV10 single point (18 atoms, 75 k-points, spin-polarised): 58 s on 16 vCPUs (Intel Xeon).", "Together these used 26 vCPU-minutes."]}}